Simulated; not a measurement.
{"formula": "GdAg3Te3", "space_group": "R-3", "property": "relaxed structure and formation energy", "method": {"name": "r²SCAN+rVV10", "program": "dft"}, "notes": ["A learned potential took the relaxation's first steps, and DFT finished it. No distortion of lower symmetry was looked for, except any that an order of spins or orbitals brings, so the crystal may be unstable against one.", "The values with spin–orbit coupling rest on a further run, with no atom moved and the spins started along c. All the others leave it out.", "The hull is built from a list of measured and predicted phases of these elements, in the same method. Most of those were relaxed by a learned potential and then loosely by DFT, which in a few left the potential's cell as it was.", "In our tests the cohesive energies of 22 transition metals missed by 0.4 eV per atom on average, and a compound carries its elements' errors in proportion.", "The gap in r²SCAN+rVV10 is typically 20 to 30% too narrow, by our tests.", "With spin–orbit coupling a gap in r²SCAN+rVV10 is usually too narrow, so it needn't be nearer the real one than the gap without.", "r²SCAN+rVV10 can choose the wrong magnetic order, or give one to a crystal that really has none."], "structure": {"cell": {"a": 7.754, "c": 21.988}, "sites": [["Ag", "18f", 0.0027, 0.3617, 0.3703], ["Gd", "6c", 0, 0, 0.1668], ["Te", "18f", 0.0005, 0.6833, 0.4258]], "relaxed_in": "r²SCAN+rVV10", "before_relaxation": {"source": "a calculated one, made by putting other elements into a structure from the Materials Project or the Crystallography Open Database and relaxing it with the learned potential PET-OMat", "space_group": "R-3", "cell": {"a": 7.873, "c": 22.179}, "sites": [["Ag", "18f", 0.0011, 0.3581, 0.3715], ["Gd", "6c", 0, 0, 0.1663], ["Te", "18f", 0.001, 0.6789, 0.4256]]}}, "values": {"formation_energy_eV_per_atom": -0.64, "energy_above_hull_meV_per_atom": 1, "cohesive_energy_eV_per_atom": 3.68, "band_gap_eV": 1.33, "gap_is_direct": false, "least_direct_gap_eV": 1.35, "density_g_per_cm3": 7.52, "volume_Å3_per_atom": 27.26, "magnetic_order": "antiferromagnetic", "kind_of_order_is_decided_in_this_method": true, "net_moment_μB_per_formula_unit": 0.0, "formation_energy_with_spin_orbit_eV_per_atom": -0.632, "band_gap_with_spin_orbit_eV": 0.94, "dimensions_of_bonding": 3, "is_polar": false, "nearest_neighbours_Å": {"Ag–Te": 2.79, "Gd–Te": 3.11}, "neighbours": {"Ag": "4 Te at 2.79 to 2.93 Å and 3 Ag (2 at 2.98 and 1 at 3.23 Å) [AgTe₄ tetrahedron, angles 94 to 119°]", "Gd": "6 Te (3 at 3.11 and 3 at 3.12 Å) [GdTe₆ octahedron, angles 82 to 95°]", "Te": "4 Ag at 2.79 to 2.93 Å and 2 Gd at 3.11 and 3.12 Å"}, "shortest_distances_of_other_pairs_Å": {"Ag–Gd": 3.77}, "lowest_mixture_of_other_formulas": [{"formula": "Ag2Te", "space_group": "P2_1/c", "share_of_atoms": 0.643, "formation_energy_eV_per_atom": -0.081, "structure_is_from": "the Materials Project"}, {"formula": "Gd2Te3", "space_group": "Pnma", "share_of_atoms": 0.357, "formation_energy_eV_per_atom": -1.648, "structure_is_from": "the Materials Project"}], "energy_above_that_mixture_meV_per_atom": 1}, "notes_on_the_results": {"notes": ["Through its 4 Te, Ag shares edges with 3 Ag and 2 Gd, and corners with 6 Ag (Ag–Te–Ag 98 to 112°) and 4 Gd. Through its 6 Te, Gd shares edges with 6 Ag and 3 Gd, and corners with 12 Ag.", "The formation energy is relative to fcc Ag, ferromagnetic hcp Gd and trigonal Te.", "Another structure of this formula, one built by analogy with a form of ErCu₃Te₃, in space group Pnnm, lies 13 meV per atom above the crystal.", "The band gap is indirect, from Γ to a point near k = (0.19, 0.41, 1). The least direct gap lies at Γ. Here k is in the reciprocal axes of the conventional cell."], "on_the_method": {"known_error": "On compounds with a large volume per atom in our tests, it missed measured formation enthalpies by 0.06 eV per atom and volumes by 1.7% on average. Its competing phases and elements may have used any of our builds. Put on one zero, their energies agreed within 0.13 meV per atom in nine of ten, but about one magnetic run in fifty ended in another state."}}, "run_times": {"relaxation_and_ground_state": ["r²SCAN+rVV10 single point, 9 runs (spin-polarised): from 8 s (14 atoms, 16 k-points, light settings) to 46 s (14 atoms, 100 k-points) on 4 vCPUs, summing to 3.5 min.", "r²SCAN+rVV10 single point, 3 runs (spin-polarised): from 22 s (28 atoms, 16 k-points, light settings) to 22 s (14 atoms, 100 k-points) on 16 vCPUs (Intel Xeon), summing to 66 s.", "r²SCAN+rVV10 relaxation (14 atoms, 3×3×3 k-mesh, spin-polarised, 5 steps): 35 s on 4 vCPUs (Intel Xeon 6975P-C).", "r²SCAN+rVV10 single point with band energies (14 atoms, 100 k-points, bands at 53 k-points, spin-polarised): 41 s on 16 vCPUs (Intel Xeon).", "r²SCAN+rVV10 single point with band energies (14 atoms, 100 k-points, bands at 25 k-points, spin-polarised): 4 s on one H100 GPU.", "r²SCAN+rVV10 single point with band energies (14 atoms, 16 k-points, bands at 12 k-points, spin-polarised): 28 s on 4 vCPUs (Intel Xeon 6975P-C).", "r²SCAN+rVV10+SOC single point with band energies (14 atoms, 16 k-points, bands at 12 k-points): 53 s on 4 vCPUs (AMD EPYC 9R45).", "r²SCAN+rVV10+SOC single point with band energies (14 atoms, 16 k-points, with a search for the band edges over many further k-points): 18 s on 16 vCPUs (AMD EPYC 9R45).", "Together these used 55 vCPU-minutes and 4 s of an H100."]}}